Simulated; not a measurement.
{"formula": "Pr5C2Cl9", "space_group": "P-1", "property": "electric field gradients and quadrupole couplings", "method": {"name": "r²SCAN", "program": "our DFT code", "known_error": "In our tests on 74 crystals, 83 quadrupole couplings of various elements lay typically 10% from the measured ones, and within 25% four times in five, though small ones can be far off."}, "notes": ["The gradients are for atoms at rest. Vzz is the tensor's principal value of largest size. A coupling is the size of eQVzz/h, for the isotope's tabulated quadrupole moment Q (Stone, IAEA, INDC(NDS)-0833, 2021). A site's number counts its element's sites in the structure's order.", "Any hyperfine field from the 4f moments of Pr is left out.", "The remaining notes are on the crystal's structure and ground state.", "Pr is calculated as trivalent, with its 4f electrons held in the core, so their moment and levels are left out. Its PAW file is pslibrary's, regenerated with an added f projector that was set by agreement with VASP.", "The gap of a halide in r²SCAN is typically 25 to 35% too narrow, by our tests."], "caution": "Some of these results are doubtful; see the notes after them.", "values": {"sites": {"Pr1": {"Vzz_1e21_V_per_m2": null}, "Pr2": {"Vzz_1e21_V_per_m2": null}, "Pr3": {"Vzz_1e21_V_per_m2": null}, "Pr4": {"Vzz_1e21_V_per_m2": null}, "Pr5": {"Vzz_1e21_V_per_m2": null}, "C1": {"Vzz_1e21_V_per_m2": -1.27, "asymmetry": 0.05}, "C2": {"Vzz_1e21_V_per_m2": -1.17, "asymmetry": 0.12}, "Cl1": {"Vzz_1e21_V_per_m2": -9.08, "asymmetry": 0.37, "Vzz_axis": "at 90° to its shortest bond (to Pr)", "isotope": "35Cl", "quadrupole_coupling_size_MHz": 17.9, "highest_NQR_line_MHz": 9.18}, "Cl2": {"Vzz_1e21_V_per_m2": -9.6, "asymmetry": 0.18, "Vzz_axis": "at 89° to its shortest bond (to Pr)", "isotope": "35Cl", "quadrupole_coupling_size_MHz": 19.0, "highest_NQR_line_MHz": 9.53}, "Cl3": {"Vzz_1e21_V_per_m2": -4.22, "asymmetry": 0.73, "Vzz_axis": "at 80° to its shortest bond (to Pr)", "isotope": "35Cl", "quadrupole_coupling_size_MHz": 8.34, "highest_NQR_line_MHz": 4.53}, "Cl4": {"Vzz_1e21_V_per_m2": 3.37, "asymmetry": 0.81, "Vzz_axis": "towards a neighbouring Pr", "isotope": "35Cl", "quadrupole_coupling_size_MHz": 6.66, "highest_NQR_line_MHz": 3.68}, "Cl5": {"Vzz_1e21_V_per_m2": 4.66, "asymmetry": 0.45, "Vzz_axis": "towards a neighbouring Pr", "isotope": "35Cl", "quadrupole_coupling_size_MHz": 9.21, "highest_NQR_line_MHz": 4.76}, "Cl6": {"Vzz_1e21_V_per_m2": 4.64, "asymmetry": 0.43, "Vzz_axis": "at 61° to its shortest bond (to Pr)", "isotope": "35Cl", "quadrupole_coupling_size_MHz": 9.16, "highest_NQR_line_MHz": 4.72}, "Cl7": {"Vzz_1e21_V_per_m2": -2.27, "asymmetry": 0.21, "Vzz_axis": "at 29° to its shortest bond (to Pr)", "isotope": "35Cl", "quadrupole_coupling_size_MHz": 4.49, "highest_NQR_line_MHz": 2.26}, "Cl8": {"Vzz_1e21_V_per_m2": -5.27, "asymmetry": 0.63, "Vzz_axis": "at 83° to its shortest bond (to Pr)", "isotope": "35Cl", "quadrupole_coupling_size_MHz": 10.4, "highest_NQR_line_MHz": 5.54}, "Cl9": {"Vzz_1e21_V_per_m2": -2.05, "asymmetry": 0.65, "Vzz_axis": "at 89° to its shortest bond (to Pr)", "isotope": "35Cl", "quadrupole_coupling_size_MHz": 4.04, "highest_NQR_line_MHz": 2.16}, "Cl10": {"Vzz_1e21_V_per_m2": -5.28, "asymmetry": 0.31, "Vzz_axis": "at 89° to its shortest bond (to Pr)", "isotope": "35Cl", "quadrupole_coupling_size_MHz": 10.4, "highest_NQR_line_MHz": 5.29}}}, "structure": {"cell": {"a": 8.578, "b": 8.668, "c": 12.06, "alpha": 84.41, "beta": 85.12, "gamma": 61.18}, "sites": [["Pr", "2i", 0.102, 0.2033, 0.5029], ["Pr", "2i", 0.1334, 0.7697, 0.7694], ["Pr", "2i", 0.2036, 0.1858, 0.9966], ["Pr", "2i", 0.2273, 0.429, 0.243], ["Pr", "2i", 0.3943, 0.9027, 0.2812], ["C", "2i", 0.1406, 0.1997, 0.3097], ["C", "2i", 0.1697, 0.1903, 0.1908], ["Cl", "1a", 0, 0, 0], ["Cl", "1f", 0.5, 0, 0.5], ["Cl", "2i", 0.0804, 0.8414, 0.2714], ["Cl", "2i", 0.1626, 0.3655, 0.7595], ["Cl", "2i", 0.1776, 0.5516, 0.0058], ["Cl", "2i", 0.2174, 0.8303, 0.5323], ["Cl", "2i", 0.2196, 0.46, 0.4777], ["Cl", "2i", 0.4007, 0.9053, 0.7766], ["Cl", "2i", 0.4573, 0.8274, 0.0524], ["Cl", "2i", 0.489, 0.4827, 0.7306]], "relaxed_in": "r²SCAN", "starting_structure": "a measured one from the Crystallography Open Database"}, "ground_state": {"method": "r²SCAN", "program": "our DFT code", "energy_above_hull_meV_per_atom": 0, "magnetic_order_without_4f_moments": "none"}, "notes_on_the_results": {"notes": ["In 10²¹ V/m², Vzz comes out as −10.2 (asymmetry 0.93) at Pr1, −23.1 (asymmetry 0.19) at Pr2, −12.5 (asymmetry 0.47) at Pr3, −17.6 (asymmetry 0.80) at Pr4 and −16.8 (asymmetry 0.28) at Pr5. That isn't given as a value, since the 4f electrons are frozen as a round shell, which leaves out their own gradient.", "By Löwdin's projections, Cl1's p orbital along the axis of Vzz holds 1.93 electrons, and the two across it 1.79 each on average; Cl10's p orbital along the axis of Vzz holds 1.91 electrons, and the two across it 1.80 each on average; Cl2's p orbital along the axis of Vzz holds 1.93 electrons, and the two across it 1.79 each on average. These counts move charge from anions to cations, so they compare only between sites with like neighbours, and to about 0.03 electron. In our tests an imbalance of under 0.2 electron followed the gradient poorly.", "Where the asymmetry is near 1, Vzz's sign and axis say little."]}, "run_times": {"this_property": ["Our DFT code, r²SCAN single point with electric field gradients (32 atoms, 75 k-points): 33 s on 16 vCPUs (AMD EPYC).", "Our DFT code, r²SCAN single point (32 atoms, 75 k-points): 61 s on 16 vCPUs (AMD EPYC).", "Together these used 25 vCPU-minutes."]}}